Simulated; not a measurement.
{"material": "amorphous In₄₈Ga₃₆Sn₁₆ oxide", "family": "amorphous oxide semiconductors", "design": {"base": "In", "second": "Sn", "second_percent": 16, "third": "Ga", "third_percent": 36, "fourth": null, "fourth_percent": 0}, "nominal_atomic_percent": {"Ga": 13.95, "In": 18.6, "O": 61.24, "Sn": 6.2}, "method": "One cell of this glass, which learned potentials quenched from the melt and DFT then relaxed. One cell's values scatter about the glass's. Springs kept the hot anions from pairing. So fast a quench leaves more disorder than a real glass has, and the composition may really crystallise or unmix. VASP then calculated the cells in r²SCAN+rVV10 at one k-point, without spin. A cell counts as relaxed if no force is over 0.15 eV/Å. A learned potential proposes how the ions follow a strain or a field, and directions in which it slides are pinned. That can leave one cell's modulus a fifth too high. The moduli are Voigt's averages, an upper bound. Neighbours are counted within 1.32 times the cation's usual distance to its three nearest anions, and their means are over the cations. The mean bond length averages each kind of bond's median. The formation energy is from the elements' crystals and molecules, whose runs had their own cutoff and k-meshes, with no correction. The electrons' responses are plain r²SCAN's. ε∞ is from our DFT code, by perturbation theory on a 3×3×3 mesh, with the cells as VASP had relaxed them. The ions' part of κ is VASP's, with Born charges from a finite field at one k-point. The spectrum is VASP's, of independent electrons on a 3×3×3 mesh, with the empty bands raised by HSE06's shift. Tauc's line is fitted where α is 30,000 to 200,000 per cm, and no gap is given where it ends well below the cells' lowest transitions. The index is at 633 nm, from our DFT code's ε∞, with that spectrum's dispersion.", "check_against_measurements": {"summary": "Against measurements on dense films and bulk glasses of oxides and oxynitrides, this method's mean error, and its root-mean-square error in a change, were: density 1% low and 5% (45 cases); Young's modulus 18% low and 21% (29 cases); index 1% high and 3% (34 cases); dielectric constant κ 3% low and 37% (76 cases); Tauc gap 13% low and 23% (31 cases, and 1 with no value). Over amorphous materials of all sorts, they were 1% high and 2% for 50 bond lengths, and 1% high and 13% for 53 coordination numbers. No formation energy or thermal conductivity was compared. Those cases had ε∞ from VASP's finite field at one k-point, so the index and κ with our DFT code's ε∞ haven't been compared with measurements.", "properties": {"density": {"bar": "met", "least_change_taken_as_resolved": "12%"}, "Young's modulus": {"bar": "missed, with an error in a change of 21% (23% among films), against a bar of 11% and 64% for predicting no change", "least_change_taken_as_resolved": "26%"}, "refractive index": {"bar": "missed, with an error in a change of 4.1% among films, against a bar of 3.5% and 19% for predicting no change", "least_change_taken_as_resolved": "7%"}, "dielectric constant κ": {"bar": "missed, with an error in a change of 37% (45% among films), against a bar of 15% and 90% for predicting no change", "least_change_taken_as_resolved": "57%"}, "mean bond length": {"bar": "missed, with an error in a change of 2.7% among films, against a bar of 2% and 22% for predicting no change", "least_change_taken_as_resolved": "4%"}, "mean coordination number": {"bar": "missed, with an error in a change of 13% (15% among films), against a bar of 10% and 69% for predicting no change", "least_change_taken_as_resolved": "17%"}}}, "atoms_in_the_cell": {"Ga": 14, "In": 18, "O": 60, "Sn": 6}, "density_g_per_cm3": 6.313, "youngs_modulus_gpa": 91.095, "mean_coordination": 5.263, "mean_bond_length_angstrom": 2.046, "formation_energy_ev_per_atom": -1.846, "static_dielectric_constant": 17.06, "refractive_index": 2.106, "bulk_modulus_gpa": 101.503, "shear_modulus_gpa": 33.728, "electronic_dielectric_constant": 4.205, "hse06_gap_between_levels_at_gamma_ev": 2.12, "failures": [], "structure_from_the_learned_potential": {"cubic_cell_side_angstrom": 10.759, "positions_angstrom": {"Ga": [[6.959, 5.065, 4.751], [7.506, 6.856, 7.302], [7.891, 10.12, 2.148], [8.909, 3.97, 8.005], [10.544, 2.475, 5.383], [1.044, 10.616, 9.396], [4.889, 1.18, 5.878], [6.044, 0.317, 0.199], [7.707, 2.161, 5.446], [10.109, 6.412, 9.452], [3.46, 8.818, 0.311], [0.602, 5.071, 4.077], [2.475, 8.681, 3.489], [7.929, 2.541, 10.245]], "In": [[6.169, 2.826, 2.341], [4.025, 6.313, 5.485], [9.472, 10.586, 6.984], [2.773, 5.936, 9.292], [4.123, 3.382, 10.737], [0.443, 8.182, 1.06], [6.73, 9.439, 6.073], [5.591, 4.03, 7.85], [3.285, 5.89, 1.97], [1.266, 0.479, 1.989], [1.689, 0.056, 5.927], [0.788, 7.527, 6.739], [3.647, 0.854, 8.678], [5.984, 6.73, 10.337], [9.366, 7.708, 4.233], [4.055, 8.742, 7.662], [9.619, 2.233, 2.365], [6.508, 7.187, 2.648]], "O": [[3.704, 5.254, 7.37], [7.674, 0.708, 10.154], [4.439, 10.423, 10.335], [9.66, 2.84, 9.348], [5.615, 7.706, 6.658], [2.787, 7.786, 6.346], [0.084, 9.308, 5.943], [0.862, 3.947, 5.584], [8.302, 7.921, 6.028], [1.295, 1.761, 3.926], [4.907, 7.146, 1.309], [2.237, 10.079, 8.013], [4.011, 7.796, 9.513], [10.093, 10.266, 9.013], [9.191, 5.817, 7.975], [0.462, 2.215, 1.067], [9.278, 1.783, 4.283], [0.167, 6.571, 5.023], [4.374, 3.966, 2.074], [10.156, 6.97, 2.357], [3.469, 4.144, 5.093], [5.812, 2.26, 0.29], [3.731, 9.31, 2.136], [0.88, 9.305, 2.808], [6.289, 0.502, 2.152], [4.039, 2.853, 8.661], [1.324, 4.182, 8.362], [4.869, 5.125, 9.746], [4.643, 1.96, 4.026], [7.322, 3.749, 8.98], [7.316, 7.504, 9.035], [2.285, 7.247, 0.667], [6.851, 5.242, 6.59], [10.288, 5.118, 0.022], [7.103, 9.288, 0.581], [4.943, 10.617, 7.334], [0.98, 6.989, 8.715], [7.096, 3.365, 4.081], [2.892, 6.971, 3.74], [7.414, 6.114, 1.036], [7.924, 0.342, 5.716], [8.976, 3.2, 6.376], [2.342, 4.432, 0.049], [6.093, 2.424, 6.483], [7.767, 9.805, 7.923], [8.131, 3.279, 1.258], [10.023, 4.232, 3.083], [1.641, 9.822, 0.215], [9.457, 0.163, 1.807], [1.77, 1.549, 9.557], [0.224, 1.266, 6.703], [1.885, 4.586, 2.855], [9.66, 7.95, 10.416], [3.086, 1.677, 6.465], [5.509, 6.013, 4.083], [7.681, 8.788, 3.376], [5.489, 10.473, 4.773], [2.93, 10.167, 4.458], [8.102, 6.019, 3.655], [3.197, 1.386, 1.985]], "Sn": [[0.737, 3.275, 10.12], [2.507, 3.628, 6.833], [8.344, 9.376, 9.725], [4.441, 0.134, 3.129], [9.09, 5.354, 1.735], [2.936, 2.971, 3.457]]}}, "structure_relaxed_by_dft": {"cubic_cell_side_angstrom": 10.744, "positions_angstrom": {"Ga": [[6.966, 5.064, 4.747], [7.484, 6.858, 7.291], [7.875, 10.117, 2.139], [8.884, 4.003, 8.034], [10.461, 2.55, 5.479], [1.046, 10.58, 9.349], [4.889, 1.169, 5.863], [6.026, 0.308, 0.18], [7.674, 2.158, 5.445], [10.098, 6.424, 9.462], [3.471, 8.786, 0.294], [0.619, 5.088, 4.067], [2.486, 8.647, 3.494], [7.889, 2.538, 10.246]], "In": [[6.178, 2.829, 2.321], [4.022, 6.28, 5.466], [9.447, 10.567, 6.973], [2.762, 5.937, 9.283], [4.081, 3.33, 10.731], [0.452, 8.187, 1.067], [6.711, 9.42, 6.067], [5.569, 4.035, 7.862], [3.281, 5.861, 1.94], [1.312, 0.479, 1.937], [1.629, 0.143, 5.774], [0.769, 7.565, 6.741], [3.621, 0.837, 8.624], [5.971, 6.691, 10.32], [9.381, 7.744, 4.233], [4.019, 8.72, 7.617], [9.629, 2.222, 2.394], [6.499, 7.188, 2.643]], "O": [[3.696, 5.246, 7.374], [7.677, 0.691, 10.133], [4.423, 10.399, 10.293], [9.63, 2.833, 9.345], [5.596, 7.684, 6.631], [2.765, 7.722, 6.329], [0.066, 9.324, 5.869], [0.889, 3.945, 5.573], [8.303, 7.928, 6.026], [1.369, 1.678, 3.925], [4.896, 7.148, 1.3], [2.217, 10.05, 7.954], [4.016, 7.776, 9.472], [10.077, 10.203, 8.984], [9.186, 5.843, 7.968], [0.479, 2.224, 1.086], [9.295, 1.789, 4.316], [0.164, 6.57, 5.037], [4.384, 3.956, 2.065], [10.174, 6.958, 2.366], [3.472, 4.131, 5.098], [5.817, 2.256, 0.251], [3.727, 9.298, 2.124], [0.898, 9.314, 2.814], [6.285, 0.521, 2.136], [4.005, 2.841, 8.634], [1.297, 4.18, 8.347], [4.832, 5.091, 9.768], [4.644, 1.95, 4.025], [7.293, 3.786, 9.002], [7.302, 7.487, 9.035], [2.277, 7.224, 0.649], [6.831, 5.235, 6.591], [10.267, 5.104, 0.032], [7.069, 9.264, 0.588], [4.941, 10.586, 7.304], [0.978, 7.009, 8.719], [7.084, 3.356, 4.076], [2.878, 6.922, 3.718], [7.392, 6.077, 1.049], [7.899, 0.351, 5.722], [8.915, 3.247, 6.391], [2.321, 4.417, 0.053], [6.074, 2.428, 6.499], [7.729, 9.788, 7.917], [8.128, 3.259, 1.281], [10.016, 4.222, 3.094], [1.649, 9.801, 0.199], [9.457, 0.159, 1.805], [1.76, 1.542, 9.552], [0.211, 1.29, 6.74], [1.89, 4.556, 2.843], [9.625, 7.947, 10.442], [3.073, 1.663, 6.447], [5.505, 6.0, 4.063], [7.68, 8.783, 3.371], [5.535, 10.462, 4.733], [3.001, 10.099, 4.494], [8.112, 6.033, 3.661], [3.24, 1.396, 1.939]], "Sn": [[0.724, 3.267, 10.11], [2.515, 3.614, 6.846], [8.316, 9.356, 9.713], [4.449, 0.128, 3.119], [9.085, 5.351, 1.751], [2.952, 2.964, 3.458]]}}, "run_times": ["r²SCAN response to a field in our DFT code, 4 runs (98 atoms): 26 to 28 s each on one H100."]}